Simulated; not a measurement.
{"formula": "Bi2Sn6Se9", "space_group": "Cmcm", "property": "orbital make-up of the electronic states", "method": {"name": "r²SCAN+rVV10, with Löwdin's projections of the states", "program": "our DFT code", "known_error": "In our tests on 61 crystals, our DFT code and VASP agreed within 0.05 eV on a centre and 1 point on a share nine times in ten, but another choice of orbitals often changes a share by 10 to 60% of itself, and typically moves a centre by 0.1 eV, or by 0.3 for an early metal's d and 0.7 for a metal's p."}, "notes": ["Our DFT code projects the states on free atoms' orbitals, made orthogonal by Löwdin's method, and our own script averages over energy, so counts and shares are approximate.", "A shell's centre is the mean energy of the middle 80% of its filled states, over all its element's atoms, and its marks are the means around their 10% and 90% points. Its count includes its share of the bonds, so a formally empty shell has one too.", "Energies are from the valence-band top, and states are counted down to −17 eV. A shell may have gaps between its marks, so its centre is a mean and needn't be a level. Weight in a distant band can pull a mark far out, and the centre too.", "The shares of the highest filled and the lowest empty state are means over any states that are degenerate with them. Those within 0.3 eV can differ, since a flatter band nearby can outweigh that state.", "The rest of the states lies in shells that aren't named, such as most elements' outer s, or in no orbital, as between the atoms.", "These states are calculated without spin–orbit coupling, which would split Bi 6p, Se 4p and Sn 5p, and could mix or swap the make-up of the band edges.", "The remaining notes are on the crystal's structure and ground state.", "Without spin–orbit coupling, the gap in r²SCAN+rVV10 of a compound of Pb, Bi or Po can be far wider than the real one, as it is in PbTe and Bi₂Te₃.", "With spin–orbit coupling a gap in r²SCAN+rVV10 is usually too narrow, so it needn't be nearer the real one than the gap without."], "structure": {"cell": {"a": 4.186, "b": 13.859, "c": 32.403}, "sites": [["Bi", "8f", 0, 0.4548, 0.117], ["Sn", "4a", 0, 0, 0], ["Sn", "4c", 0, 0.9168, 0.25], ["Sn", "8f", 0, 0.1755, 0.1745], ["Sn", "8f", 0, 0.2679, 0.5586], ["Se", "4c", 0, 0.276, 0.25], ["Se", "8f", 0, 0.0883, 0.0844], ["Se", "8f", 0, 0.1815, 0.641], ["Se", "8f", 0, 0.3628, 0.0291], ["Se", "8f", 0, 0.46, 0.6954]], "relaxed_in": "r²SCAN+rVV10", "starting_structure": "a calculated one from the Open Quantum Materials Database"}, "values": {"filled_shells": {"Bi 6s": {"electrons_per_atom": 2.0, "centre_eV": -11.06, "lower_mark_eV": -14.4, "upper_mark_eV": -4.7}, "Bi 6p": {"electrons_per_atom": 2.4, "centre_eV": null, "lower_mark_eV": null, "upper_mark_eV": -1.8}, "Sn 5s": {"electrons_per_atom": 1.9, "centre_eV": -6.16, "lower_mark_eV": -9.0, "upper_mark_eV": -1.0}, "Sn 5p": {"electrons_per_atom": 1.7, "centre_eV": null, "lower_mark_eV": null, "upper_mark_eV": -1.6}, "Se 4p": {"electrons_per_atom": 4.5, "centre_eV": -3.24, "lower_mark_eV": -6.4, "upper_mark_eV": -1.2}}, "shares_within_0.3_eV_of_the_valence_band_top_percent": {"Se 4p": 51, "Sn 5s": 25, "Sn 5p": 13, "Bi 6p": 5, "Bi 6s": 2, "the rest": 5}, "shares_within_0.3_eV_of_the_conduction_band_bottom_percent": {"Sn 5p": 44, "Bi 6p": 24, "Se 4p": 11, "Sn 5s": 2, "the rest": 19}, "shares_of_the_highest_filled_state_percent": {"Se 4p": 39, "Sn 5p": 18, "Sn 5s": 18, "Bi 6p": 13, "Bi 6s": 1, "the rest": 12}, "shares_of_the_lowest_empty_state_percent": {"Sn 5p": 46, "Bi 6p": 26, "Se 4p": 5, "Sn 5s": 1, "the rest": 22}}, "ground_state": {"method": "r²SCAN+rVV10", "program": "our DFT code", "energy_above_hull_meV_per_atom": 34, "magnetic_order": "none"}, "notes_on_the_results": {"notes": ["Part of Bi 6p lies far down, among the s bands, which pull its lower mark down to −11.3 eV, and can pull its centre too, which comes out at −4.51 eV, so neither is given as a value.", "Part of Sn 5p lies far down, among the s bands, which pull its lower mark down to −13.0 eV, and can pull its centre too, which comes out at −4.52 eV, so neither is given as a value."]}, "run_times": {"this_property": ["Our DFT code, r²SCAN+rVV10 single point with density of states (34 atoms, 147 k-points, 588-point k-mesh for the density of states): 14 min on 16 vCPUs (AMD EPYC)."]}}